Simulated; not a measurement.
{"series": "the Al vacancy in a stack of Al₀.₅Ga₀.₅N on GaN(0001), by its depth at interface 1, the Ga face, (0001), of GaN under Al₀.₅Ga₀.₅N", "what_changes": "its depth, and with it the local bonds and strain, and the potential of any built-in field, which in a glass is an accident of this small cell", "about": "These values are gathered from the members' own records, and the series may have further members that aren't given here. A pair of members is compared in the methods that have both. The methods disagree on it if two put it in opposite orders, each by more than any stated margin, and it's otherwise too close to tell if one is within that margin. Signs are counted likewise. A percentage is null where the mean size is within the margin. Agreement between methods doesn't show that they're right.", "quantities": [{"quantity": "the level +4/+3, in eV over the valence edge of GaN", "methods_and_checks": ["Plane-wave PAW DFT, with waves that fade out about a cutoff of 510 eV and end at 561, the one k-point (¼, ¼, ¼) and 0.01 eV of Gaussian smearing. The meta-GGA r²SCAN and the screened hybrid HSE06 each relaxed all the atoms, at a fixed lattice. Each cell is a periodic stack of 200 to 350 atoms or so, and a charge's images are corrected for in a model of layered dielectrics. Each charge has the lowest form that a search found near that site with the charge kept at the defect. Where a level lies outside the stack's gap, one of its charges is only metastable, and may lie several eV over a form that gives its carrier to the bands. A layer's band edges are calculated apart, in the same functional on a k-mesh, and lined up by the potential at its inner atoms. They are the bulk material's, and lack a thin layer's confinement, though a monolayer's are those of the lone sheet. A crystal's have r²SCAN's shift from spin–orbit coupling, which nothing else has, and a glass's lie in the tails of its bands. Against 10 measured levels of dangling bonds at Si and SiC under SiO₂, HSE06 was 0.58 eV off on average (28% of the gap). That failed our check, as it did no better between like cases than predicting no change. On Si its +1/0 levels were on average 0.31 eV too low (28%), and its 0/−1 levels 0.13 eV too high (12%). On SiC those of a C adatom over a second-layer C, which may not be the measured centre, were 2.01 eV too high (62%). Against 46 measured levels of main-group defects in bulk crystals, placed in the middle of such stacks' channels, HSE06 gave a value for 43, and was 0.13 eV off on average (7% of the gap). That missed our marks, but beat predicting no change between like cases. Against 24 measured levels of transition metals placed likewise, HSE06 was 0.18 eV off on average (13% of the gap). That passed our check. Against 7 measured valence offsets of heterojunctions, HSE06 was 0.12 eV off on average (23% of their size). That missed our marks, but beat predicting no change between like cases. HSE06's isotropic hyperfine couplings were a median of 22% from 9 measured ones. That missed our marks, but beat predicting no change between like cases."], "members": [{"member": "1.6 Å into the Al₀.₅Ga₀.₅N from interface 1, the Ga face, (0001), of GaN under Al₀.₅Ga₀.₅N (at Al177, which was bonded to four N)", "note": "In HSE06's charge +4, +3 and +2 a neighbouring N has moved into the vacant site and left its own, which makes another defect. So a level between such a charge and another joins two different defects.", "HSE06": -0.03, "HISS": 0.42, "TASK": -0.58}, {"member": "4.1 Å into the Al₀.₅Ga₀.₅N from interface 1, the Ga face, (0001), of GaN under Al₀.₅Ga₀.₅N (at Al213, which was bonded to four N)", "note": "In HSE06's charge +4, +3 and +2 a neighbouring N has moved into the vacant site and left its own, which makes another defect. So a level between such a charge and another joins two different defects. A cell of twice the area moves HSE06's energy of charge +4 by +0.18 eV and +3 by +0.18 eV, so the values aren't converged to better than that.", "HSE06": 0.06, "HISS": 0.51, "TASK": -0.48, "r²SCAN": -0.44}, {"member": "6.0 Å into the Al₀.₅Ga₀.₅N from interface 2, the N face, (000-1), of GaN against Al₀.₅Ga₀.₅N (at Al241, which was bonded to four N)", "note": "Its own record counts from the other face of GaN, whose edge differs by +0.25 eV in HSE06. In HSE06's charge +4, +3 and +2 a neighbouring N has moved into the vacant site and left its own, which makes another defect. So a level between such a charge and another joins two different defects. A cell of twice the area moves HSE06's energy of charge +4 by +0.19 eV and +3 by +0.19 eV, so the values aren't converged to better than that.", "HSE06": 0.1, "HISS": 0.54, "TASK": -0.45, "r²SCAN": -0.41}], "agreement": {"margin": 0.05, "HISS against HSE06": {"on_each_member's_sign": {"agree": 2, "disagree": 0, "too_close_to_tell": 1}, "on_each_pair's_order": {"agree": 2, "disagree": 0, "too_close_to_tell": 1}, "mean_difference": 0.447, "mean_absolute_difference_as_percent_of_the_mean_size": 705.3, "mean_absolute_difference_in_changes_between_members_as_percent_of_their_mean_size": 7.7}, "TASK against HSE06": {"on_each_member's_sign": {"agree": 0, "disagree": 2, "too_close_to_tell": 1}, "on_each_pair's_order": {"agree": 2, "disagree": 0, "too_close_to_tell": 1}, "mean_difference": -0.547, "mean_absolute_difference_as_percent_of_the_mean_size": 863.2, "mean_absolute_difference_in_changes_between_members_as_percent_of_their_mean_size": 7.7}, "r²SCAN against HSE06": {"on_each_member's_sign": {"agree": 0, "disagree": 2}, "on_each_pair's_order": {"agree": 0, "disagree": 0, "too_close_to_tell": 1}, "mean_difference": -0.505, "mean_absolute_difference_as_percent_of_the_mean_size": 631.2, "mean_absolute_difference_in_changes_between_members_as_percent_of_their_mean_size": null}}}, {"quantity": "the level +3/+2, in eV over the valence edge of GaN", "methods_and_checks": ["Plane-wave PAW DFT, with waves that fade out about a cutoff of 510 eV and end at 561, the one k-point (¼, ¼, ¼) and 0.01 eV of Gaussian smearing. The meta-GGA r²SCAN and the screened hybrid HSE06 each relaxed all the atoms, at a fixed lattice. Each cell is a periodic stack of 200 to 350 atoms or so, and a charge's images are corrected for in a model of layered dielectrics. Each charge has the lowest form that a search found near that site with the charge kept at the defect. Where a level lies outside the stack's gap, one of its charges is only metastable, and may lie several eV over a form that gives its carrier to the bands. A layer's band edges are calculated apart, in the same functional on a k-mesh, and lined up by the potential at its inner atoms. They are the bulk material's, and lack a thin layer's confinement, though a monolayer's are those of the lone sheet. A crystal's have r²SCAN's shift from spin–orbit coupling, which nothing else has, and a glass's lie in the tails of its bands. Against 10 measured levels of dangling bonds at Si and SiC under SiO₂, HSE06 was 0.58 eV off on average (28% of the gap). That failed our check, as it did no better between like cases than predicting no change. On Si its +1/0 levels were on average 0.31 eV too low (28%), and its 0/−1 levels 0.13 eV too high (12%). On SiC those of a C adatom over a second-layer C, which may not be the measured centre, were 2.01 eV too high (62%). Against 46 measured levels of main-group defects in bulk crystals, placed in the middle of such stacks' channels, HSE06 gave a value for 43, and was 0.13 eV off on average (7% of the gap). That missed our marks, but beat predicting no change between like cases. Against 24 measured levels of transition metals placed likewise, HSE06 was 0.18 eV off on average (13% of the gap). That passed our check. Against 7 measured valence offsets of heterojunctions, HSE06 was 0.12 eV off on average (23% of their size). That missed our marks, but beat predicting no change between like cases. HSE06's isotropic hyperfine couplings were a median of 22% from 9 measured ones. That missed our marks, but beat predicting no change between like cases."], "members": [{"member": "1.6 Å into the Al₀.₅Ga₀.₅N from interface 1, the Ga face, (0001), of GaN under Al₀.₅Ga₀.₅N (at Al177, which was bonded to four N)", "note": "In HSE06 these two charges are never the lowest together. In HSE06's charge +4, +3 and +2 a neighbouring N has moved into the vacant site and left its own, which makes another defect. So a level between such a charge and another joins two different defects.", "HSE06": 1.03, "HISS": 1.37, "TASK": 0.5, "r²SCAN": 0.41}, {"member": "4.1 Å into the Al₀.₅Ga₀.₅N from interface 1, the Ga face, (0001), of GaN under Al₀.₅Ga₀.₅N (at Al213, which was bonded to four N)", "note": "In HSE06 these two charges are never the lowest together. In HSE06's charge +4, +3 and +2 a neighbouring N has moved into the vacant site and left its own, which makes another defect. So a level between such a charge and another joins two different defects. A cell of twice the area moves HSE06's energy of charge +4 by +0.18 eV and +3 by +0.18 eV, so the values aren't converged to better than that.", "HSE06": 1.09, "HISS": 1.43, "TASK": 0.58, "r²SCAN": 0.48}, {"member": "6.0 Å into the Al₀.₅Ga₀.₅N from interface 2, the N face, (000-1), of GaN against Al₀.₅Ga₀.₅N (at Al241, which was bonded to four N)", "note": "In HSE06 these two charges are never the lowest together. Its own record counts from the other face of GaN, whose edge differs by +0.25 eV in HSE06. In HSE06's charge +4, +3 and +2 a neighbouring N has moved into the vacant site and left its own, which makes another defect. So a level between such a charge and another joins two different defects. A cell of twice the area moves HSE06's energy of charge +4 by +0.19 eV and +3 by +0.19 eV, so the values aren't converged to better than that.", "HSE06": 1.14, "HISS": 1.48, "TASK": 0.63, "r²SCAN": 0.53}], "agreement": {"margin": 0.05, "HISS against HSE06": {"on_each_member's_sign": {"agree": 3, "disagree": 0}, "on_each_pair's_order": {"agree": 2, "disagree": 0, "too_close_to_tell": 1}, "mean_difference": 0.34, "mean_absolute_difference_as_percent_of_the_mean_size": 31.3, "mean_absolute_difference_in_changes_between_members_as_percent_of_their_mean_size": 0.0}, "TASK against HSE06": {"on_each_member's_sign": {"agree": 3, "disagree": 0}, "on_each_pair's_order": {"agree": 2, "disagree": 0, "too_close_to_tell": 1}, "mean_difference": -0.517, "mean_absolute_difference_as_percent_of_the_mean_size": 47.5, "mean_absolute_difference_in_changes_between_members_as_percent_of_their_mean_size": 18.2}, "r²SCAN against HSE06": {"on_each_member's_sign": {"agree": 3, "disagree": 0}, "on_each_pair's_order": {"agree": 2, "disagree": 0, "too_close_to_tell": 1}, "mean_difference": -0.613, "mean_absolute_difference_as_percent_of_the_mean_size": 56.4, "mean_absolute_difference_in_changes_between_members_as_percent_of_their_mean_size": 9.1}}}, {"quantity": "the level +3/0, in eV over the valence edge of GaN", "methods_and_checks": ["Plane-wave PAW DFT, with waves that fade out about a cutoff of 510 eV and end at 561, the one k-point (¼, ¼, ¼) and 0.01 eV of Gaussian smearing. The meta-GGA r²SCAN and the screened hybrid HSE06 each relaxed all the atoms, at a fixed lattice. Each cell is a periodic stack of 200 to 350 atoms or so, and a charge's images are corrected for in a model of layered dielectrics. Each charge has the lowest form that a search found near that site with the charge kept at the defect. Where a level lies outside the stack's gap, one of its charges is only metastable, and may lie several eV over a form that gives its carrier to the bands. A layer's band edges are calculated apart, in the same functional on a k-mesh, and lined up by the potential at its inner atoms. They are the bulk material's, and lack a thin layer's confinement, though a monolayer's are those of the lone sheet. A crystal's have r²SCAN's shift from spin–orbit coupling, which nothing else has, and a glass's lie in the tails of its bands. Against 10 measured levels of dangling bonds at Si and SiC under SiO₂, HSE06 was 0.58 eV off on average (28% of the gap). That failed our check, as it did no better between like cases than predicting no change. On Si its +1/0 levels were on average 0.31 eV too low (28%), and its 0/−1 levels 0.13 eV too high (12%). On SiC those of a C adatom over a second-layer C, which may not be the measured centre, were 2.01 eV too high (62%). Against 46 measured levels of main-group defects in bulk crystals, placed in the middle of such stacks' channels, HSE06 gave a value for 43, and was 0.13 eV off on average (7% of the gap). That missed our marks, but beat predicting no change between like cases. Against 24 measured levels of transition metals placed likewise, HSE06 was 0.18 eV off on average (13% of the gap). That passed our check. Against 7 measured valence offsets of heterojunctions, HSE06 was 0.12 eV off on average (23% of their size). That missed our marks, but beat predicting no change between like cases. HSE06's isotropic hyperfine couplings were a median of 22% from 9 measured ones. That missed our marks, but beat predicting no change between like cases."], "members": [{"member": "1.6 Å into the Al₀.₅Ga₀.₅N from interface 1, the Ga face, (0001), of GaN under Al₀.₅Ga₀.₅N (at Al177, which was bonded to four N)", "note": "In HSE06's charge +4, +3 and +2 a neighbouring N has moved into the vacant site and left its own, which makes another defect. So a level between such a charge and another joins two different defects.", "HSE06": 0.87, "HISS": 1.13, "TASK": 0.15, "r²SCAN": 0.11}, {"member": "4.1 Å into the Al₀.₅Ga₀.₅N from interface 1, the Ga face, (0001), of GaN under Al₀.₅Ga₀.₅N (at Al213, which was bonded to four N)", "note": "In HSE06's charge +4, +3 and +2 a neighbouring N has moved into the vacant site and left its own, which makes another defect. So a level between such a charge and another joins two different defects. A cell of twice the area moves HSE06's energy of charge +4 by +0.18 eV and +3 by +0.18 eV, so the values aren't converged to better than that.", "HSE06": 0.86, "HISS": 1.14, "TASK": 0.15, "r²SCAN": 0.1}, {"member": "6.0 Å into the Al₀.₅Ga₀.₅N from interface 2, the N face, (000-1), of GaN against Al₀.₅Ga₀.₅N (at Al241, which was bonded to four N)", "note": "Its own record counts from the other face of GaN, whose edge differs by +0.25 eV in HSE06. In HSE06's charge +4, +3 and +2 a neighbouring N has moved into the vacant site and left its own, which makes another defect. So a level between such a charge and another joins two different defects. A cell of twice the area moves HSE06's energy of charge +4 by +0.19 eV and +3 by +0.19 eV, so the values aren't converged to better than that.", "HSE06": 0.93, "HISS": 1.19, "TASK": 0.21, "r²SCAN": 0.16}], "agreement": {"margin": 0.05, "HISS against HSE06": {"on_each_member's_sign": {"agree": 3, "disagree": 0}, "on_each_pair's_order": {"agree": 1, "disagree": 0, "too_close_to_tell": 2}, "mean_difference": 0.267, "mean_absolute_difference_as_percent_of_the_mean_size": 30.1, "mean_absolute_difference_in_changes_between_members_as_percent_of_their_mean_size": null}, "TASK against HSE06": {"on_each_member's_sign": {"agree": 3, "disagree": 0}, "on_each_pair's_order": {"agree": 2, "disagree": 0, "too_close_to_tell": 1}, "mean_difference": -0.717, "mean_absolute_difference_as_percent_of_the_mean_size": 80.8, "mean_absolute_difference_in_changes_between_members_as_percent_of_their_mean_size": null}, "r²SCAN against HSE06": {"on_each_member's_sign": {"agree": 3, "disagree": 0}, "on_each_pair's_order": {"agree": 1, "disagree": 0, "too_close_to_tell": 2}, "mean_difference": -0.763, "mean_absolute_difference_as_percent_of_the_mean_size": 86.1, "mean_absolute_difference_in_changes_between_members_as_percent_of_their_mean_size": null}}}, {"quantity": "the level +2/+1, in eV over the valence edge of GaN", "methods_and_checks": ["Plane-wave PAW DFT, with waves that fade out about a cutoff of 510 eV and end at 561, the one k-point (¼, ¼, ¼) and 0.01 eV of Gaussian smearing. The meta-GGA r²SCAN and the screened hybrid HSE06 each relaxed all the atoms, at a fixed lattice. Each cell is a periodic stack of 200 to 350 atoms or so, and a charge's images are corrected for in a model of layered dielectrics. Each charge has the lowest form that a search found near that site with the charge kept at the defect. Where a level lies outside the stack's gap, one of its charges is only metastable, and may lie several eV over a form that gives its carrier to the bands. A layer's band edges are calculated apart, in the same functional on a k-mesh, and lined up by the potential at its inner atoms. They are the bulk material's, and lack a thin layer's confinement, though a monolayer's are those of the lone sheet. A crystal's have r²SCAN's shift from spin–orbit coupling, which nothing else has, and a glass's lie in the tails of its bands. Against 10 measured levels of dangling bonds at Si and SiC under SiO₂, HSE06 was 0.58 eV off on average (28% of the gap). That failed our check, as it did no better between like cases than predicting no change. On Si its +1/0 levels were on average 0.31 eV too low (28%), and its 0/−1 levels 0.13 eV too high (12%). On SiC those of a C adatom over a second-layer C, which may not be the measured centre, were 2.01 eV too high (62%). Against 46 measured levels of main-group defects in bulk crystals, placed in the middle of such stacks' channels, HSE06 gave a value for 43, and was 0.13 eV off on average (7% of the gap). That missed our marks, but beat predicting no change between like cases. Against 24 measured levels of transition metals placed likewise, HSE06 was 0.18 eV off on average (13% of the gap). That passed our check. Against 7 measured valence offsets of heterojunctions, HSE06 was 0.12 eV off on average (23% of their size). That missed our marks, but beat predicting no change between like cases. HSE06's isotropic hyperfine couplings were a median of 22% from 9 measured ones. That missed our marks, but beat predicting no change between like cases."], "members": [{"member": "1.6 Å into the Al₀.₅Ga₀.₅N from interface 1, the Ga face, (0001), of GaN under Al₀.₅Ga₀.₅N (at Al177, which was bonded to four N)", "note": "In HSE06 these two charges are never the lowest together. In HSE06's charge +4, +3 and +2 a neighbouring N has moved into the vacant site and left its own, which makes another defect. So a level between such a charge and another joins two different defects.", "HSE06": 0.89, "HISS": 0.61, "TASK": -0.08, "r²SCAN": -0.08}, {"member": "4.1 Å into the Al₀.₅Ga₀.₅N from interface 1, the Ga face, (0001), of GaN under Al₀.₅Ga₀.₅N (at Al213, which was bonded to four N)", "note": "In HSE06 these two charges are never the lowest together. In HSE06's charge +4, +3 and +2 a neighbouring N has moved into the vacant site and left its own, which makes another defect. So a level between such a charge and another joins two different defects. A cell of twice the area moves HSE06's energy of charge +4 by +0.18 eV and +3 by +0.18 eV, so the values aren't converged to better than that.", "HSE06": 0.79, "HISS": 0.53, "TASK": -0.18, "r²SCAN": -0.2}, {"member": "6.0 Å into the Al₀.₅Ga₀.₅N from interface 2, the N face, (000-1), of GaN against Al₀.₅Ga₀.₅N (at Al241, which was bonded to four N)", "note": "In HSE06 these two charges are never the lowest together. Its own record counts from the other face of GaN, whose edge differs by +0.25 eV in HSE06. In HSE06's charge +4, +3 and +2 a neighbouring N has moved into the vacant site and left its own, which makes another defect. So a level between such a charge and another joins two different defects. A cell of twice the area moves HSE06's energy of charge +4 by +0.19 eV and +3 by +0.19 eV, so the values aren't converged to better than that.", "HSE06": 0.88, "HISS": 0.62, "TASK": -0.1, "r²SCAN": -0.11}], "agreement": {"margin": 0.05, "HISS against HSE06": {"on_each_member's_sign": {"agree": 3, "disagree": 0}, "on_each_pair's_order": {"agree": 2, "disagree": 0, "too_close_to_tell": 1}, "mean_difference": -0.267, "mean_absolute_difference_as_percent_of_the_mean_size": 31.2, "mean_absolute_difference_in_changes_between_members_as_percent_of_their_mean_size": 20.0}, "TASK against HSE06": {"on_each_member's_sign": {"agree": 0, "disagree": 3}, "on_each_pair's_order": {"agree": 2, "disagree": 0, "too_close_to_tell": 1}, "mean_difference": -0.973, "mean_absolute_difference_as_percent_of_the_mean_size": 114.1, "mean_absolute_difference_in_changes_between_members_as_percent_of_their_mean_size": 10.0}, "r²SCAN against HSE06": {"on_each_member's_sign": {"agree": 0, "disagree": 3}, "on_each_pair's_order": {"agree": 2, "disagree": 0, "too_close_to_tell": 1}, "mean_difference": -0.983, "mean_absolute_difference_as_percent_of_the_mean_size": 115.2, "mean_absolute_difference_in_changes_between_members_as_percent_of_their_mean_size": 20.0}}}, {"quantity": "the level +1/0, in eV over the valence edge of GaN", "methods_and_checks": ["Plane-wave PAW DFT, with waves that fade out about a cutoff of 510 eV and end at 561, the one k-point (¼, ¼, ¼) and 0.01 eV of Gaussian smearing. The meta-GGA r²SCAN and the screened hybrid HSE06 each relaxed all the atoms, at a fixed lattice. Each cell is a periodic stack of 200 to 350 atoms or so, and a charge's images are corrected for in a model of layered dielectrics. Each charge has the lowest form that a search found near that site with the charge kept at the defect. Where a level lies outside the stack's gap, one of its charges is only metastable, and may lie several eV over a form that gives its carrier to the bands. A layer's band edges are calculated apart, in the same functional on a k-mesh, and lined up by the potential at its inner atoms. They are the bulk material's, and lack a thin layer's confinement, though a monolayer's are those of the lone sheet. A crystal's have r²SCAN's shift from spin–orbit coupling, which nothing else has, and a glass's lie in the tails of its bands. Against 10 measured levels of dangling bonds at Si and SiC under SiO₂, HSE06 was 0.58 eV off on average (28% of the gap). That failed our check, as it did no better between like cases than predicting no change. On Si its +1/0 levels were on average 0.31 eV too low (28%), and its 0/−1 levels 0.13 eV too high (12%). On SiC those of a C adatom over a second-layer C, which may not be the measured centre, were 2.01 eV too high (62%). Against 46 measured levels of main-group defects in bulk crystals, placed in the middle of such stacks' channels, HSE06 gave a value for 43, and was 0.13 eV off on average (7% of the gap). That missed our marks, but beat predicting no change between like cases. Against 24 measured levels of transition metals placed likewise, HSE06 was 0.18 eV off on average (13% of the gap). That passed our check. Against 7 measured valence offsets of heterojunctions, HSE06 was 0.12 eV off on average (23% of their size). That missed our marks, but beat predicting no change between like cases. HSE06's isotropic hyperfine couplings were a median of 22% from 9 measured ones. That missed our marks, but beat predicting no change between like cases."], "members": [{"member": "1.6 Å into the Al₀.₅Ga₀.₅N from interface 1, the Ga face, (0001), of GaN under Al₀.₅Ga₀.₅N (at Al177, which was bonded to four N)", "note": "In HSE06 these two charges are never the lowest together. In HSE06's charge +4, +3 and +2 a neighbouring N has moved into the vacant site and left its own, which makes another defect. So a level between such a charge and another joins two different defects.", "HSE06": 0.68, "HISS": 1.42, "TASK": 0.01, "r²SCAN": 0.01}, {"member": "4.1 Å into the Al₀.₅Ga₀.₅N from interface 1, the Ga face, (0001), of GaN under Al₀.₅Ga₀.₅N (at Al213, which was bonded to four N)", "note": "In HSE06 these two charges are never the lowest together. In HSE06's charge +4, +3 and +2 a neighbouring N has moved into the vacant site and left its own, which makes another defect. So a level between such a charge and another joins two different defects. A cell of twice the area moves HSE06's energy of charge +4 by +0.18 eV and +3 by +0.18 eV, so the values aren't converged to better than that.", "HSE06": 0.71, "HISS": 1.45, "TASK": 0.05, "r²SCAN": 0.03}, {"member": "6.0 Å into the Al₀.₅Ga₀.₅N from interface 2, the N face, (000-1), of GaN against Al₀.₅Ga₀.₅N (at Al241, which was bonded to four N)", "note": "In HSE06 these two charges are never the lowest together. Its own record counts from the other face of GaN, whose edge differs by +0.25 eV in HSE06. In HSE06's charge +4, +3 and +2 a neighbouring N has moved into the vacant site and left its own, which makes another defect. So a level between such a charge and another joins two different defects. A cell of twice the area moves HSE06's energy of charge +4 by +0.19 eV and +3 by +0.19 eV, so the values aren't converged to better than that.", "HSE06": 0.76, "HISS": 1.49, "TASK": 0.09, "r²SCAN": 0.08}], "agreement": {"margin": 0.05, "HISS against HSE06": {"on_each_member's_sign": {"agree": 3, "disagree": 0}, "on_each_pair's_order": {"agree": 1, "disagree": 0, "too_close_to_tell": 2}, "mean_difference": 0.737, "mean_absolute_difference_as_percent_of_the_mean_size": 102.8, "mean_absolute_difference_in_changes_between_members_as_percent_of_their_mean_size": 12.5}, "TASK against HSE06": {"on_each_member's_sign": {"agree": 1, "disagree": 0, "too_close_to_tell": 2}, "on_each_pair's_order": {"agree": 1, "disagree": 0, "too_close_to_tell": 2}, "mean_difference": -0.667, "mean_absolute_difference_as_percent_of_the_mean_size": 93.0, "mean_absolute_difference_in_changes_between_members_as_percent_of_their_mean_size": 12.5}, "r²SCAN against HSE06": {"on_each_member's_sign": {"agree": 1, "disagree": 0, "too_close_to_tell": 2}, "on_each_pair's_order": {"agree": 1, "disagree": 0, "too_close_to_tell": 2}, "mean_difference": -0.677, "mean_absolute_difference_as_percent_of_the_mean_size": 94.4, "mean_absolute_difference_in_changes_between_members_as_percent_of_their_mean_size": 12.5}}}, {"quantity": "the level 0/−1, in eV over the valence edge of GaN", "methods_and_checks": ["Plane-wave PAW DFT, with waves that fade out about a cutoff of 510 eV and end at 561, the one k-point (¼, ¼, ¼) and 0.01 eV of Gaussian smearing. The meta-GGA r²SCAN and the screened hybrid HSE06 each relaxed all the atoms, at a fixed lattice. Each cell is a periodic stack of 200 to 350 atoms or so, and a charge's images are corrected for in a model of layered dielectrics. Each charge has the lowest form that a search found near that site with the charge kept at the defect. Where a level lies outside the stack's gap, one of its charges is only metastable, and may lie several eV over a form that gives its carrier to the bands. A layer's band edges are calculated apart, in the same functional on a k-mesh, and lined up by the potential at its inner atoms. They are the bulk material's, and lack a thin layer's confinement, though a monolayer's are those of the lone sheet. A crystal's have r²SCAN's shift from spin–orbit coupling, which nothing else has, and a glass's lie in the tails of its bands. Against 10 measured levels of dangling bonds at Si and SiC under SiO₂, HSE06 was 0.58 eV off on average (28% of the gap). That failed our check, as it did no better between like cases than predicting no change. On Si its +1/0 levels were on average 0.31 eV too low (28%), and its 0/−1 levels 0.13 eV too high (12%). On SiC those of a C adatom over a second-layer C, which may not be the measured centre, were 2.01 eV too high (62%). Against 46 measured levels of main-group defects in bulk crystals, placed in the middle of such stacks' channels, HSE06 gave a value for 43, and was 0.13 eV off on average (7% of the gap). That missed our marks, but beat predicting no change between like cases. Against 24 measured levels of transition metals placed likewise, HSE06 was 0.18 eV off on average (13% of the gap). That passed our check. Against 7 measured valence offsets of heterojunctions, HSE06 was 0.12 eV off on average (23% of their size). That missed our marks, but beat predicting no change between like cases. HSE06's isotropic hyperfine couplings were a median of 22% from 9 measured ones. That missed our marks, but beat predicting no change between like cases."], "members": [{"member": "1.6 Å into the Al₀.₅Ga₀.₅N from interface 1, the Ga face, (0001), of GaN under Al₀.₅Ga₀.₅N (at Al177, which was bonded to four N)", "note": "In HSE06's charge +4, +3 and +2 a neighbouring N has moved into the vacant site and left its own, which makes another defect. So a level between such a charge and another joins two different defects.", "HSE06": 1.36, "HISS": 1.66, "TASK": 0.85, "r²SCAN": 0.9}, {"member": "4.1 Å into the Al₀.₅Ga₀.₅N from interface 1, the Ga face, (0001), of GaN under Al₀.₅Ga₀.₅N (at Al213, which was bonded to four N)", "note": "In HSE06's charge +4, +3 and +2 a neighbouring N has moved into the vacant site and left its own, which makes another defect. So a level between such a charge and another joins two different defects. A cell of twice the area moves HSE06's energy of charge +4 by +0.18 eV and +3 by +0.18 eV, so the values aren't converged to better than that.", "HSE06": 1.39, "HISS": 1.69, "TASK": 0.89, "r²SCAN": 0.93}, {"member": "6.0 Å into the Al₀.₅Ga₀.₅N from interface 2, the N face, (000-1), of GaN against Al₀.₅Ga₀.₅N (at Al241, which was bonded to four N)", "note": "Its own record counts from the other face of GaN, whose edge differs by +0.25 eV in HSE06. In HSE06's charge +4, +3 and +2 a neighbouring N has moved into the vacant site and left its own, which makes another defect. So a level between such a charge and another joins two different defects. A cell of twice the area moves HSE06's energy of charge +4 by +0.19 eV and +3 by +0.19 eV, so the values aren't converged to better than that.", "HSE06": 1.45, "HISS": 1.74, "TASK": 0.93, "r²SCAN": 0.98}], "agreement": {"margin": 0.05, "HISS against HSE06": {"on_each_member's_sign": {"agree": 3, "disagree": 0}, "on_each_pair's_order": {"agree": 1, "disagree": 0, "too_close_to_tell": 2}, "mean_difference": 0.297, "mean_absolute_difference_as_percent_of_the_mean_size": 21.2, "mean_absolute_difference_in_changes_between_members_as_percent_of_their_mean_size": 11.1}, "TASK against HSE06": {"on_each_member's_sign": {"agree": 3, "disagree": 0}, "on_each_pair's_order": {"agree": 1, "disagree": 0, "too_close_to_tell": 2}, "mean_difference": -0.51, "mean_absolute_difference_as_percent_of_the_mean_size": 36.4, "mean_absolute_difference_in_changes_between_members_as_percent_of_their_mean_size": 22.2}, "r²SCAN against HSE06": {"on_each_member's_sign": {"agree": 3, "disagree": 0}, "on_each_pair's_order": {"agree": 1, "disagree": 0, "too_close_to_tell": 2}, "mean_difference": -0.463, "mean_absolute_difference_as_percent_of_the_mean_size": 33.1, "mean_absolute_difference_in_changes_between_members_as_percent_of_their_mean_size": 11.1}}}, {"quantity": "the level −1/−2, in eV over the valence edge of GaN", "methods_and_checks": ["Plane-wave PAW DFT, with waves that fade out about a cutoff of 510 eV and end at 561, the one k-point (¼, ¼, ¼) and 0.01 eV of Gaussian smearing. The meta-GGA r²SCAN and the screened hybrid HSE06 each relaxed all the atoms, at a fixed lattice. Each cell is a periodic stack of 200 to 350 atoms or so, and a charge's images are corrected for in a model of layered dielectrics. Each charge has the lowest form that a search found near that site with the charge kept at the defect. Where a level lies outside the stack's gap, one of its charges is only metastable, and may lie several eV over a form that gives its carrier to the bands. A layer's band edges are calculated apart, in the same functional on a k-mesh, and lined up by the potential at its inner atoms. They are the bulk material's, and lack a thin layer's confinement, though a monolayer's are those of the lone sheet. A crystal's have r²SCAN's shift from spin–orbit coupling, which nothing else has, and a glass's lie in the tails of its bands. Against 10 measured levels of dangling bonds at Si and SiC under SiO₂, HSE06 was 0.58 eV off on average (28% of the gap). That failed our check, as it did no better between like cases than predicting no change. On Si its +1/0 levels were on average 0.31 eV too low (28%), and its 0/−1 levels 0.13 eV too high (12%). On SiC those of a C adatom over a second-layer C, which may not be the measured centre, were 2.01 eV too high (62%). Against 46 measured levels of main-group defects in bulk crystals, placed in the middle of such stacks' channels, HSE06 gave a value for 43, and was 0.13 eV off on average (7% of the gap). That missed our marks, but beat predicting no change between like cases. Against 24 measured levels of transition metals placed likewise, HSE06 was 0.18 eV off on average (13% of the gap). That passed our check. Against 7 measured valence offsets of heterojunctions, HSE06 was 0.12 eV off on average (23% of their size). That missed our marks, but beat predicting no change between like cases. HSE06's isotropic hyperfine couplings were a median of 22% from 9 measured ones. That missed our marks, but beat predicting no change between like cases."], "members": [{"member": "1.6 Å into the Al₀.₅Ga₀.₅N from interface 1, the Ga face, (0001), of GaN under Al₀.₅Ga₀.₅N (at Al177, which was bonded to four N)", "note": "In HSE06's charge +4, +3 and +2 a neighbouring N has moved into the vacant site and left its own, which makes another defect. So a level between such a charge and another joins two different defects.", "HSE06": 1.75, "HISS": 2.18, "TASK": 1.28, "r²SCAN": 1.31}, {"member": "4.1 Å into the Al₀.₅Ga₀.₅N from interface 1, the Ga face, (0001), of GaN under Al₀.₅Ga₀.₅N (at Al213, which was bonded to four N)", "note": "In HSE06's charge +4, +3 and +2 a neighbouring N has moved into the vacant site and left its own, which makes another defect. So a level between such a charge and another joins two different defects. A cell of twice the area moves HSE06's energy of charge +4 by +0.18 eV and +3 by +0.18 eV, so the values aren't converged to better than that.", "HSE06": 1.81, "HISS": 2.24, "TASK": 1.34, "r²SCAN": 1.37}, {"member": "6.0 Å into the Al₀.₅Ga₀.₅N from interface 2, the N face, (000-1), of GaN against Al₀.₅Ga₀.₅N (at Al241, which was bonded to four N)", "note": "Its own record counts from the other face of GaN, whose edge differs by +0.25 eV in HSE06. In HSE06's charge +4, +3 and +2 a neighbouring N has moved into the vacant site and left its own, which makes another defect. So a level between such a charge and another joins two different defects. A cell of twice the area moves HSE06's energy of charge +4 by +0.19 eV and +3 by +0.19 eV, so the values aren't converged to better than that.", "HSE06": 1.88, "HISS": 2.3, "TASK": 1.4, "r²SCAN": 1.43}], "agreement": {"margin": 0.05, "HISS against HSE06": {"on_each_member's_sign": {"agree": 3, "disagree": 0}, "on_each_pair's_order": {"agree": 3, "disagree": 0}, "mean_difference": 0.427, "mean_absolute_difference_as_percent_of_the_mean_size": 23.5, "mean_absolute_difference_in_changes_between_members_as_percent_of_their_mean_size": 7.7}, "TASK against HSE06": {"on_each_member's_sign": {"agree": 3, "disagree": 0}, "on_each_pair's_order": {"agree": 3, "disagree": 0}, "mean_difference": -0.473, "mean_absolute_difference_as_percent_of_the_mean_size": 26.1, "mean_absolute_difference_in_changes_between_members_as_percent_of_their_mean_size": 7.7}, "r²SCAN against HSE06": {"on_each_member's_sign": {"agree": 3, "disagree": 0}, "on_each_pair's_order": {"agree": 3, "disagree": 0}, "mean_difference": -0.443, "mean_absolute_difference_as_percent_of_the_mean_size": 24.4, "mean_absolute_difference_in_changes_between_members_as_percent_of_their_mean_size": 7.7}}}, {"quantity": "the level −2/−3, in eV over the valence edge of GaN", "methods_and_checks": ["Plane-wave PAW DFT, with waves that fade out about a cutoff of 510 eV and end at 561, the one k-point (¼, ¼, ¼) and 0.01 eV of Gaussian smearing. The meta-GGA r²SCAN and the screened hybrid HSE06 each relaxed all the atoms, at a fixed lattice. Each cell is a periodic stack of 200 to 350 atoms or so, and a charge's images are corrected for in a model of layered dielectrics. Each charge has the lowest form that a search found near that site with the charge kept at the defect. Where a level lies outside the stack's gap, one of its charges is only metastable, and may lie several eV over a form that gives its carrier to the bands. A layer's band edges are calculated apart, in the same functional on a k-mesh, and lined up by the potential at its inner atoms. They are the bulk material's, and lack a thin layer's confinement, though a monolayer's are those of the lone sheet. A crystal's have r²SCAN's shift from spin–orbit coupling, which nothing else has, and a glass's lie in the tails of its bands. Against 10 measured levels of dangling bonds at Si and SiC under SiO₂, HSE06 was 0.58 eV off on average (28% of the gap). That failed our check, as it did no better between like cases than predicting no change. On Si its +1/0 levels were on average 0.31 eV too low (28%), and its 0/−1 levels 0.13 eV too high (12%). On SiC those of a C adatom over a second-layer C, which may not be the measured centre, were 2.01 eV too high (62%). Against 46 measured levels of main-group defects in bulk crystals, placed in the middle of such stacks' channels, HSE06 gave a value for 43, and was 0.13 eV off on average (7% of the gap). That missed our marks, but beat predicting no change between like cases. Against 24 measured levels of transition metals placed likewise, HSE06 was 0.18 eV off on average (13% of the gap). That passed our check. Against 7 measured valence offsets of heterojunctions, HSE06 was 0.12 eV off on average (23% of their size). That missed our marks, but beat predicting no change between like cases. HSE06's isotropic hyperfine couplings were a median of 22% from 9 measured ones. That missed our marks, but beat predicting no change between like cases."], "members": [{"member": "1.6 Å into the Al₀.₅Ga₀.₅N from interface 1, the Ga face, (0001), of GaN under Al₀.₅Ga₀.₅N (at Al177, which was bonded to four N)", "note": "In HSE06's charge +4, +3 and +2 a neighbouring N has moved into the vacant site and left its own, which makes another defect. So a level between such a charge and another joins two different defects.", "HSE06": 2.12, "HISS": 2.62, "TASK": 1.66, "r²SCAN": 1.64}, {"member": "4.1 Å into the Al₀.₅Ga₀.₅N from interface 1, the Ga face, (0001), of GaN under Al₀.₅Ga₀.₅N (at Al213, which was bonded to four N)", "note": "In HSE06's charge +4, +3 and +2 a neighbouring N has moved into the vacant site and left its own, which makes another defect. So a level between such a charge and another joins two different defects. A cell of twice the area moves HSE06's energy of charge +4 by +0.18 eV and +3 by +0.18 eV, so the values aren't converged to better than that.", "HSE06": 2.08, "HISS": 2.58, "TASK": 1.62, "r²SCAN": 1.61}, {"member": "6.0 Å into the Al₀.₅Ga₀.₅N from interface 2, the N face, (000-1), of GaN against Al₀.₅Ga₀.₅N (at Al241, which was bonded to four N)", "note": "Its own record counts from the other face of GaN, whose edge differs by +0.25 eV in HSE06. In HSE06's charge +4, +3 and +2 a neighbouring N has moved into the vacant site and left its own, which makes another defect. So a level between such a charge and another joins two different defects. A cell of twice the area moves HSE06's energy of charge +4 by +0.19 eV and +3 by +0.19 eV, so the values aren't converged to better than that.", "HSE06": 2.15, "HISS": 2.64, "TASK": 1.68, "r²SCAN": 1.67}], "agreement": {"margin": 0.05, "HISS against HSE06": {"on_each_member's_sign": {"agree": 3, "disagree": 0}, "on_each_pair's_order": {"agree": 1, "disagree": 0, "too_close_to_tell": 2}, "mean_difference": 0.497, "mean_absolute_difference_as_percent_of_the_mean_size": 23.5, "mean_absolute_difference_in_changes_between_members_as_percent_of_their_mean_size": null}, "TASK against HSE06": {"on_each_member's_sign": {"agree": 3, "disagree": 0}, "on_each_pair's_order": {"agree": 1, "disagree": 0, "too_close_to_tell": 2}, "mean_difference": -0.463, "mean_absolute_difference_as_percent_of_the_mean_size": 21.9, "mean_absolute_difference_in_changes_between_members_as_percent_of_their_mean_size": null}, "r²SCAN against HSE06": {"on_each_member's_sign": {"agree": 3, "disagree": 0}, "on_each_pair's_order": {"agree": 1, "disagree": 0, "too_close_to_tell": 2}, "mean_difference": -0.477, "mean_absolute_difference_as_percent_of_the_mean_size": 22.5, "mean_absolute_difference_in_changes_between_members_as_percent_of_their_mean_size": null}}}, {"quantity": "the formation energy of charge +4, in eV, with atoms exchanged with their elements and the Fermi level at the valence edge of GaN", "methods_and_checks": ["Plane-wave PAW DFT, with waves that fade out about a cutoff of 510 eV and end at 561, the one k-point (¼, ¼, ¼) and 0.01 eV of Gaussian smearing. The meta-GGA r²SCAN and the screened hybrid HSE06 each relaxed all the atoms, at a fixed lattice. Each cell is a periodic stack of 200 to 350 atoms or so, and a charge's images are corrected for in a model of layered dielectrics. Each charge has the lowest form that a search found near that site with the charge kept at the defect. Where a level lies outside the stack's gap, one of its charges is only metastable, and may lie several eV over a form that gives its carrier to the bands. A layer's band edges are calculated apart, in the same functional on a k-mesh, and lined up by the potential at its inner atoms. They are the bulk material's, and lack a thin layer's confinement, though a monolayer's are those of the lone sheet. A crystal's have r²SCAN's shift from spin–orbit coupling, which nothing else has, and a glass's lie in the tails of its bands. Against 10 measured levels of dangling bonds at Si and SiC under SiO₂, HSE06 was 0.58 eV off on average (28% of the gap). That failed our check, as it did no better between like cases than predicting no change. On Si its +1/0 levels were on average 0.31 eV too low (28%), and its 0/−1 levels 0.13 eV too high (12%). On SiC those of a C adatom over a second-layer C, which may not be the measured centre, were 2.01 eV too high (62%). Against 46 measured levels of main-group defects in bulk crystals, placed in the middle of such stacks' channels, HSE06 gave a value for 43, and was 0.13 eV off on average (7% of the gap). That missed our marks, but beat predicting no change between like cases. Against 24 measured levels of transition metals placed likewise, HSE06 was 0.18 eV off on average (13% of the gap). That passed our check. Against 7 measured valence offsets of heterojunctions, HSE06 was 0.12 eV off on average (23% of their size). That missed our marks, but beat predicting no change between like cases. HSE06's isotropic hyperfine couplings were a median of 22% from 9 measured ones. That missed our marks, but beat predicting no change between like cases."], "members": [{"member": "1.6 Å into the Al₀.₅Ga₀.₅N from interface 1, the Ga face, (0001), of GaN under Al₀.₅Ga₀.₅N (at Al177, which was bonded to four N)", "note": "In HSE06's charge +4, +3 and +2 a neighbouring N has moved into the vacant site and left its own, which makes another defect. So a level between such a charge and another joins two different defects.", "HSE06": 7.06, "HISS": 6.16}, {"member": "4.1 Å into the Al₀.₅Ga₀.₅N from interface 1, the Ga face, (0001), of GaN under Al₀.₅Ga₀.₅N (at Al213, which was bonded to four N)", "note": "In HSE06's charge +4, +3 and +2 a neighbouring N has moved into the vacant site and left its own, which makes another defect. So a level between such a charge and another joins two different defects. A cell of twice the area moves HSE06's energy of charge +4 by +0.18 eV and +3 by +0.18 eV, so the values aren't converged to better than that.", "HSE06": 7.02, "HISS": 6.1, "r²SCAN": 9.45}, {"member": "6.0 Å into the Al₀.₅Ga₀.₅N from interface 2, the N face, (000-1), of GaN against Al₀.₅Ga₀.₅N (at Al241, which was bonded to four N)", "note": "Its own record counts from the other face of GaN, whose edge differs by +0.25 eV in HSE06. In HSE06's charge +4, +3 and +2 a neighbouring N has moved into the vacant site and left its own, which makes another defect. So a level between such a charge and another joins two different defects. A cell of twice the area moves HSE06's energy of charge +4 by +0.19 eV and +3 by +0.19 eV, so the values aren't converged to better than that.", "HSE06": 6.81, "HISS": 5.92, "r²SCAN": 9.26}], "agreement": {"margin": 0.05, "all methods": {"on_each_member's_sign": {"agree": 3, "disagree": 0}, "on_each_pair's_order": {"agree": 2, "disagree": 0, "too_close_to_tell": 1}}, "HISS against HSE06": {"on_each_member's_sign": {"agree": 3, "disagree": 0}, "on_each_pair's_order": {"agree": 2, "disagree": 0, "too_close_to_tell": 1}, "mean_difference": -0.903, "mean_absolute_difference_as_percent_of_the_mean_size": 13.0, "mean_absolute_difference_in_changes_between_members_as_percent_of_their_mean_size": 12.0}, "r²SCAN against HSE06": {"on_each_member's_sign": {"agree": 2, "disagree": 0}, "on_each_pair's_order": {"agree": 1, "disagree": 0}, "mean_difference": 2.44, "mean_absolute_difference_as_percent_of_the_mean_size": 35.3, "mean_absolute_difference_in_changes_between_members_as_percent_of_their_mean_size": 9.5}}}, {"quantity": "the formation energy of charge +3, in eV, with atoms exchanged with their elements and the Fermi level at the valence edge of GaN", "methods_and_checks": ["Plane-wave PAW DFT, with waves that fade out about a cutoff of 510 eV and end at 561, the one k-point (¼, ¼, ¼) and 0.01 eV of Gaussian smearing. The meta-GGA r²SCAN and the screened hybrid HSE06 each relaxed all the atoms, at a fixed lattice. Each cell is a periodic stack of 200 to 350 atoms or so, and a charge's images are corrected for in a model of layered dielectrics. Each charge has the lowest form that a search found near that site with the charge kept at the defect. Where a level lies outside the stack's gap, one of its charges is only metastable, and may lie several eV over a form that gives its carrier to the bands. A layer's band edges are calculated apart, in the same functional on a k-mesh, and lined up by the potential at its inner atoms. They are the bulk material's, and lack a thin layer's confinement, though a monolayer's are those of the lone sheet. A crystal's have r²SCAN's shift from spin–orbit coupling, which nothing else has, and a glass's lie in the tails of its bands. Against 10 measured levels of dangling bonds at Si and SiC under SiO₂, HSE06 was 0.58 eV off on average (28% of the gap). That failed our check, as it did no better between like cases than predicting no change. On Si its +1/0 levels were on average 0.31 eV too low (28%), and its 0/−1 levels 0.13 eV too high (12%). On SiC those of a C adatom over a second-layer C, which may not be the measured centre, were 2.01 eV too high (62%). Against 46 measured levels of main-group defects in bulk crystals, placed in the middle of such stacks' channels, HSE06 gave a value for 43, and was 0.13 eV off on average (7% of the gap). That missed our marks, but beat predicting no change between like cases. Against 24 measured levels of transition metals placed likewise, HSE06 was 0.18 eV off on average (13% of the gap). That passed our check. Against 7 measured valence offsets of heterojunctions, HSE06 was 0.12 eV off on average (23% of their size). That missed our marks, but beat predicting no change between like cases. HSE06's isotropic hyperfine couplings were a median of 22% from 9 measured ones. That missed our marks, but beat predicting no change between like cases."], "members": [{"member": "1.6 Å into the Al₀.₅Ga₀.₅N from interface 1, the Ga face, (0001), of GaN under Al₀.₅Ga₀.₅N (at Al177, which was bonded to four N)", "note": "In HSE06's charge +4, +3 and +2 a neighbouring N has moved into the vacant site and left its own, which makes another defect. So a level between such a charge and another joins two different defects.", "HSE06": 7.04, "HISS": 6.58, "r²SCAN": 8.95}, {"member": "4.1 Å into the Al₀.₅Ga₀.₅N from interface 1, the Ga face, (0001), of GaN under Al₀.₅Ga₀.₅N (at Al213, which was bonded to four N)", "note": "In HSE06's charge +4, +3 and +2 a neighbouring N has moved into the vacant site and left its own, which makes another defect. So a level between such a charge and another joins two different defects. A cell of twice the area moves HSE06's energy of charge +4 by +0.18 eV and +3 by +0.18 eV, so the values aren't converged to better than that.", "HSE06": 7.08, "HISS": 6.62, "r²SCAN": 9.01}, {"member": "6.0 Å into the Al₀.₅Ga₀.₅N from interface 2, the N face, (000-1), of GaN against Al₀.₅Ga₀.₅N (at Al241, which was bonded to four N)", "note": "Its own record counts from the other face of GaN, whose edge differs by +0.25 eV in HSE06. In HSE06's charge +4, +3 and +2 a neighbouring N has moved into the vacant site and left its own, which makes another defect. So a level between such a charge and another joins two different defects. A cell of twice the area moves HSE06's energy of charge +4 by +0.19 eV and +3 by +0.19 eV, so the values aren't converged to better than that.", "HSE06": 6.9, "HISS": 6.46, "r²SCAN": 8.85}], "agreement": {"margin": 0.05, "all methods": {"on_each_member's_sign": {"agree": 3, "disagree": 0}, "on_each_pair's_order": {"agree": 2, "disagree": 0, "too_close_to_tell": 1}}, "HISS against HSE06": {"on_each_member's_sign": {"agree": 3, "disagree": 0}, "on_each_pair's_order": {"agree": 2, "disagree": 0, "too_close_to_tell": 1}, "mean_difference": -0.453, "mean_absolute_difference_as_percent_of_the_mean_size": 6.5, "mean_absolute_difference_in_changes_between_members_as_percent_of_their_mean_size": 11.1}, "r²SCAN against HSE06": {"on_each_member's_sign": {"agree": 3, "disagree": 0}, "on_each_pair's_order": {"agree": 2, "disagree": 0, "too_close_to_tell": 1}, "mean_difference": 1.93, "mean_absolute_difference_as_percent_of_the_mean_size": 27.5, "mean_absolute_difference_in_changes_between_members_as_percent_of_their_mean_size": 22.2}}}, {"quantity": "the formation energy of charge +2, in eV, with atoms exchanged with their elements and the Fermi level at the valence edge of GaN", "methods_and_checks": ["Plane-wave PAW DFT, with waves that fade out about a cutoff of 510 eV and end at 561, the one k-point (¼, ¼, ¼) and 0.01 eV of Gaussian smearing. The meta-GGA r²SCAN and the screened hybrid HSE06 each relaxed all the atoms, at a fixed lattice. Each cell is a periodic stack of 200 to 350 atoms or so, and a charge's images are corrected for in a model of layered dielectrics. Each charge has the lowest form that a search found near that site with the charge kept at the defect. Where a level lies outside the stack's gap, one of its charges is only metastable, and may lie several eV over a form that gives its carrier to the bands. A layer's band edges are calculated apart, in the same functional on a k-mesh, and lined up by the potential at its inner atoms. They are the bulk material's, and lack a thin layer's confinement, though a monolayer's are those of the lone sheet. A crystal's have r²SCAN's shift from spin–orbit coupling, which nothing else has, and a glass's lie in the tails of its bands. Against 10 measured levels of dangling bonds at Si and SiC under SiO₂, HSE06 was 0.58 eV off on average (28% of the gap). That failed our check, as it did no better between like cases than predicting no change. On Si its +1/0 levels were on average 0.31 eV too low (28%), and its 0/−1 levels 0.13 eV too high (12%). On SiC those of a C adatom over a second-layer C, which may not be the measured centre, were 2.01 eV too high (62%). Against 46 measured levels of main-group defects in bulk crystals, placed in the middle of such stacks' channels, HSE06 gave a value for 43, and was 0.13 eV off on average (7% of the gap). That missed our marks, but beat predicting no change between like cases. Against 24 measured levels of transition metals placed likewise, HSE06 was 0.18 eV off on average (13% of the gap). That passed our check. Against 7 measured valence offsets of heterojunctions, HSE06 was 0.12 eV off on average (23% of their size). That missed our marks, but beat predicting no change between like cases. HSE06's isotropic hyperfine couplings were a median of 22% from 9 measured ones. That missed our marks, but beat predicting no change between like cases."], "members": [{"member": "1.6 Å into the Al₀.₅Ga₀.₅N from interface 1, the Ga face, (0001), of GaN under Al₀.₅Ga₀.₅N (at Al177, which was bonded to four N)", "note": "In HSE06's charge +4, +3 and +2 a neighbouring N has moved into the vacant site and left its own, which makes another defect. So a level between such a charge and another joins two different defects.", "HSE06": 8.06, "HISS": 7.96, "r²SCAN": 9.36}, {"member": "4.1 Å into the Al₀.₅Ga₀.₅N from interface 1, the Ga face, (0001), of GaN under Al₀.₅Ga₀.₅N (at Al213, which was bonded to four N)", "note": "In HSE06's charge +4, +3 and +2 a neighbouring N has moved into the vacant site and left its own, which makes another defect. So a level between such a charge and another joins two different defects. A cell of twice the area moves HSE06's energy of charge +4 by +0.18 eV and +3 by +0.18 eV, so the values aren't converged to better than that.", "HSE06": 8.17, "HISS": 8.05, "r²SCAN": 9.49}, {"member": "6.0 Å into the Al₀.₅Ga₀.₅N from interface 2, the N face, (000-1), of GaN against Al₀.₅Ga₀.₅N (at Al241, which was bonded to four N)", "note": "Its own record counts from the other face of GaN, whose edge differs by +0.25 eV in HSE06. In HSE06's charge +4, +3 and +2 a neighbouring N has moved into the vacant site and left its own, which makes another defect. So a level between such a charge and another joins two different defects. A cell of twice the area moves HSE06's energy of charge +4 by +0.19 eV and +3 by +0.19 eV, so the values aren't converged to better than that.", "HSE06": 8.04, "HISS": 7.94, "r²SCAN": 9.38}], "agreement": {"margin": 0.05, "all methods": {"on_each_member's_sign": {"agree": 3, "disagree": 0}, "on_each_pair's_order": {"agree": 2, "disagree": 0, "too_close_to_tell": 1}}, "HISS against HSE06": {"on_each_member's_sign": {"agree": 3, "disagree": 0}, "on_each_pair's_order": {"agree": 2, "disagree": 0, "too_close_to_tell": 1}, "mean_difference": -0.107, "mean_absolute_difference_as_percent_of_the_mean_size": 1.3, "mean_absolute_difference_in_changes_between_members_as_percent_of_their_mean_size": 15.4}, "r²SCAN against HSE06": {"on_each_member's_sign": {"agree": 3, "disagree": 0}, "on_each_pair's_order": {"agree": 2, "disagree": 0, "too_close_to_tell": 1}, "mean_difference": 1.32, "mean_absolute_difference_as_percent_of_the_mean_size": 16.3, "mean_absolute_difference_in_changes_between_members_as_percent_of_their_mean_size": 30.8}}}, {"quantity": "the formation energy of charge +1, in eV, with atoms exchanged with their elements and the Fermi level at the valence edge of GaN", "methods_and_checks": ["Plane-wave PAW DFT, with waves that fade out about a cutoff of 510 eV and end at 561, the one k-point (¼, ¼, ¼) and 0.01 eV of Gaussian smearing. The meta-GGA r²SCAN and the screened hybrid HSE06 each relaxed all the atoms, at a fixed lattice. Each cell is a periodic stack of 200 to 350 atoms or so, and a charge's images are corrected for in a model of layered dielectrics. Each charge has the lowest form that a search found near that site with the charge kept at the defect. Where a level lies outside the stack's gap, one of its charges is only metastable, and may lie several eV over a form that gives its carrier to the bands. A layer's band edges are calculated apart, in the same functional on a k-mesh, and lined up by the potential at its inner atoms. They are the bulk material's, and lack a thin layer's confinement, though a monolayer's are those of the lone sheet. A crystal's have r²SCAN's shift from spin–orbit coupling, which nothing else has, and a glass's lie in the tails of its bands. Against 10 measured levels of dangling bonds at Si and SiC under SiO₂, HSE06 was 0.58 eV off on average (28% of the gap). That failed our check, as it did no better between like cases than predicting no change. On Si its +1/0 levels were on average 0.31 eV too low (28%), and its 0/−1 levels 0.13 eV too high (12%). On SiC those of a C adatom over a second-layer C, which may not be the measured centre, were 2.01 eV too high (62%). Against 46 measured levels of main-group defects in bulk crystals, placed in the middle of such stacks' channels, HSE06 gave a value for 43, and was 0.13 eV off on average (7% of the gap). That missed our marks, but beat predicting no change between like cases. Against 24 measured levels of transition metals placed likewise, HSE06 was 0.18 eV off on average (13% of the gap). That passed our check. Against 7 measured valence offsets of heterojunctions, HSE06 was 0.12 eV off on average (23% of their size). That missed our marks, but beat predicting no change between like cases. HSE06's isotropic hyperfine couplings were a median of 22% from 9 measured ones. That missed our marks, but beat predicting no change between like cases."], "members": [{"member": "1.6 Å into the Al₀.₅Ga₀.₅N from interface 1, the Ga face, (0001), of GaN under Al₀.₅Ga₀.₅N (at Al177, which was bonded to four N)", "note": "In HSE06's charge +4, +3 and +2 a neighbouring N has moved into the vacant site and left its own, which makes another defect. So a level between such a charge and another joins two different defects.", "HSE06": 8.95, "HISS": 8.57, "r²SCAN": 9.28}, {"member": "4.1 Å into the Al₀.₅Ga₀.₅N from interface 1, the Ga face, (0001), of GaN under Al₀.₅Ga₀.₅N (at Al213, which was bonded to four N)", "note": "In HSE06's charge +4, +3 and +2 a neighbouring N has moved into the vacant site and left its own, which makes another defect. So a level between such a charge and another joins two different defects. A cell of twice the area moves HSE06's energy of charge +4 by +0.18 eV and +3 by +0.18 eV, so the values aren't converged to better than that.", "HSE06": 8.96, "HISS": 8.58, "r²SCAN": 9.3}, {"member": "6.0 Å into the Al₀.₅Ga₀.₅N from interface 2, the N face, (000-1), of GaN against Al₀.₅Ga₀.₅N (at Al241, which was bonded to four N)", "note": "Its own record counts from the other face of GaN, whose edge differs by +0.25 eV in HSE06. In HSE06's charge +4, +3 and +2 a neighbouring N has moved into the vacant site and left its own, which makes another defect. So a level between such a charge and another joins two different defects. A cell of twice the area moves HSE06's energy of charge +4 by +0.19 eV and +3 by +0.19 eV, so the values aren't converged to better than that.", "HSE06": 8.93, "HISS": 8.55, "r²SCAN": 9.27}], "agreement": {"margin": 0.05, "all methods": {"on_each_member's_sign": {"agree": 3, "disagree": 0}, "on_each_pair's_order": {"agree": 0, "disagree": 0, "too_close_to_tell": 3}}, "HISS against HSE06": {"on_each_member's_sign": {"agree": 3, "disagree": 0}, "on_each_pair's_order": {"agree": 0, "disagree": 0, "too_close_to_tell": 3}, "mean_difference": -0.38, "mean_absolute_difference_as_percent_of_the_mean_size": 4.2, "mean_absolute_difference_in_changes_between_members_as_percent_of_their_mean_size": null}, "r²SCAN against HSE06": {"on_each_member's_sign": {"agree": 3, "disagree": 0}, "on_each_pair's_order": {"agree": 0, "disagree": 0, "too_close_to_tell": 3}, "mean_difference": 0.337, "mean_absolute_difference_as_percent_of_the_mean_size": 3.8, "mean_absolute_difference_in_changes_between_members_as_percent_of_their_mean_size": null}}}, {"quantity": "the formation energy of charge 0, in eV, with atoms exchanged with their elements", "methods_and_checks": ["Plane-wave PAW DFT, with waves that fade out about a cutoff of 510 eV and end at 561, the one k-point (¼, ¼, ¼) and 0.01 eV of Gaussian smearing. The meta-GGA r²SCAN and the screened hybrid HSE06 each relaxed all the atoms, at a fixed lattice. Each cell is a periodic stack of 200 to 350 atoms or so, and a charge's images are corrected for in a model of layered dielectrics. Each charge has the lowest form that a search found near that site with the charge kept at the defect. Where a level lies outside the stack's gap, one of its charges is only metastable, and may lie several eV over a form that gives its carrier to the bands. A layer's band edges are calculated apart, in the same functional on a k-mesh, and lined up by the potential at its inner atoms. They are the bulk material's, and lack a thin layer's confinement, though a monolayer's are those of the lone sheet. A crystal's have r²SCAN's shift from spin–orbit coupling, which nothing else has, and a glass's lie in the tails of its bands. Against 10 measured levels of dangling bonds at Si and SiC under SiO₂, HSE06 was 0.58 eV off on average (28% of the gap). That failed our check, as it did no better between like cases than predicting no change. On Si its +1/0 levels were on average 0.31 eV too low (28%), and its 0/−1 levels 0.13 eV too high (12%). On SiC those of a C adatom over a second-layer C, which may not be the measured centre, were 2.01 eV too high (62%). Against 46 measured levels of main-group defects in bulk crystals, placed in the middle of such stacks' channels, HSE06 gave a value for 43, and was 0.13 eV off on average (7% of the gap). That missed our marks, but beat predicting no change between like cases. Against 24 measured levels of transition metals placed likewise, HSE06 was 0.18 eV off on average (13% of the gap). That passed our check. Against 7 measured valence offsets of heterojunctions, HSE06 was 0.12 eV off on average (23% of their size). That missed our marks, but beat predicting no change between like cases. HSE06's isotropic hyperfine couplings were a median of 22% from 9 measured ones. That missed our marks, but beat predicting no change between like cases."], "members": [{"member": "1.6 Å into the Al₀.₅Ga₀.₅N from interface 1, the Ga face, (0001), of GaN under Al₀.₅Ga₀.₅N (at Al177, which was bonded to four N)", "note": "In HSE06's charge +4, +3 and +2 a neighbouring N has moved into the vacant site and left its own, which makes another defect. So a level between such a charge and another joins two different defects.", "HSE06": 9.63, "HISS": 9.99, "r²SCAN": 9.29}, {"member": "4.1 Å into the Al₀.₅Ga₀.₅N from interface 1, the Ga face, (0001), of GaN under Al₀.₅Ga₀.₅N (at Al213, which was bonded to four N)", "note": "In HSE06's charge +4, +3 and +2 a neighbouring N has moved into the vacant site and left its own, which makes another defect. So a level between such a charge and another joins two different defects. A cell of twice the area moves HSE06's energy of charge +4 by +0.18 eV and +3 by +0.18 eV, so the values aren't converged to better than that.", "HSE06": 9.67, "HISS": 10.03, "r²SCAN": 9.33}, {"member": "6.0 Å into the Al₀.₅Ga₀.₅N from interface 2, the N face, (000-1), of GaN against Al₀.₅Ga₀.₅N (at Al241, which was bonded to four N)", "note": "Its own record counts from the other face of GaN, whose edge differs by +0.25 eV in HSE06. In HSE06's charge +4, +3 and +2 a neighbouring N has moved into the vacant site and left its own, which makes another defect. So a level between such a charge and another joins two different defects. A cell of twice the area moves HSE06's energy of charge +4 by +0.19 eV and +3 by +0.19 eV, so the values aren't converged to better than that.", "HSE06": 9.68, "HISS": 10.04, "r²SCAN": 9.34}], "agreement": {"margin": 0.05, "all methods": {"on_each_member's_sign": {"agree": 3, "disagree": 0}, "on_each_pair's_order": {"agree": 0, "disagree": 0, "too_close_to_tell": 3}}, "HISS against HSE06": {"on_each_member's_sign": {"agree": 3, "disagree": 0}, "on_each_pair's_order": {"agree": 0, "disagree": 0, "too_close_to_tell": 3}, "mean_difference": 0.36, "mean_absolute_difference_as_percent_of_the_mean_size": 3.7, "mean_absolute_difference_in_changes_between_members_as_percent_of_their_mean_size": null}, "r²SCAN against HSE06": {"on_each_member's_sign": {"agree": 3, "disagree": 0}, "on_each_pair's_order": {"agree": 0, "disagree": 0, "too_close_to_tell": 3}, "mean_difference": -0.34, "mean_absolute_difference_as_percent_of_the_mean_size": 3.5, "mean_absolute_difference_in_changes_between_members_as_percent_of_their_mean_size": null}}}, {"quantity": "the formation energy of charge −1, in eV, with atoms exchanged with their elements and the Fermi level at the valence edge of GaN", "methods_and_checks": ["Plane-wave PAW DFT, with waves that fade out about a cutoff of 510 eV and end at 561, the one k-point (¼, ¼, ¼) and 0.01 eV of Gaussian smearing. The meta-GGA r²SCAN and the screened hybrid HSE06 each relaxed all the atoms, at a fixed lattice. Each cell is a periodic stack of 200 to 350 atoms or so, and a charge's images are corrected for in a model of layered dielectrics. Each charge has the lowest form that a search found near that site with the charge kept at the defect. Where a level lies outside the stack's gap, one of its charges is only metastable, and may lie several eV over a form that gives its carrier to the bands. A layer's band edges are calculated apart, in the same functional on a k-mesh, and lined up by the potential at its inner atoms. They are the bulk material's, and lack a thin layer's confinement, though a monolayer's are those of the lone sheet. A crystal's have r²SCAN's shift from spin–orbit coupling, which nothing else has, and a glass's lie in the tails of its bands. Against 10 measured levels of dangling bonds at Si and SiC under SiO₂, HSE06 was 0.58 eV off on average (28% of the gap). That failed our check, as it did no better between like cases than predicting no change. On Si its +1/0 levels were on average 0.31 eV too low (28%), and its 0/−1 levels 0.13 eV too high (12%). On SiC those of a C adatom over a second-layer C, which may not be the measured centre, were 2.01 eV too high (62%). Against 46 measured levels of main-group defects in bulk crystals, placed in the middle of such stacks' channels, HSE06 gave a value for 43, and was 0.13 eV off on average (7% of the gap). That missed our marks, but beat predicting no change between like cases. Against 24 measured levels of transition metals placed likewise, HSE06 was 0.18 eV off on average (13% of the gap). That passed our check. Against 7 measured valence offsets of heterojunctions, HSE06 was 0.12 eV off on average (23% of their size). That missed our marks, but beat predicting no change between like cases. HSE06's isotropic hyperfine couplings were a median of 22% from 9 measured ones. That missed our marks, but beat predicting no change between like cases."], "members": [{"member": "1.6 Å into the Al₀.₅Ga₀.₅N from interface 1, the Ga face, (0001), of GaN under Al₀.₅Ga₀.₅N (at Al177, which was bonded to four N)", "note": "In HSE06's charge +4, +3 and +2 a neighbouring N has moved into the vacant site and left its own, which makes another defect. So a level between such a charge and another joins two different defects.", "HSE06": 10.99, "HISS": 11.65, "r²SCAN": 10.19}, {"member": "4.1 Å into the Al₀.₅Ga₀.₅N from interface 1, the Ga face, (0001), of GaN under Al₀.₅Ga₀.₅N (at Al213, which was bonded to four N)", "note": "In HSE06's charge +4, +3 and +2 a neighbouring N has moved into the vacant site and left its own, which makes another defect. So a level between such a charge and another joins two different defects. A cell of twice the area moves HSE06's energy of charge +4 by +0.18 eV and +3 by +0.18 eV, so the values aren't converged to better than that.", "HSE06": 11.07, "HISS": 11.72, "r²SCAN": 10.26}, {"member": "6.0 Å into the Al₀.₅Ga₀.₅N from interface 2, the N face, (000-1), of GaN against Al₀.₅Ga₀.₅N (at Al241, which was bonded to four N)", "note": "Its own record counts from the other face of GaN, whose edge differs by +0.25 eV in HSE06. In HSE06's charge +4, +3 and +2 a neighbouring N has moved into the vacant site and left its own, which makes another defect. So a level between such a charge and another joins two different defects. A cell of twice the area moves HSE06's energy of charge +4 by +0.19 eV and +3 by +0.19 eV, so the values aren't converged to better than that.", "HSE06": 11.13, "HISS": 11.78, "r²SCAN": 10.32}], "agreement": {"margin": 0.05, "all methods": {"on_each_member's_sign": {"agree": 3, "disagree": 0}, "on_each_pair's_order": {"agree": 3, "disagree": 0}}, "HISS against HSE06": {"on_each_member's_sign": {"agree": 3, "disagree": 0}, "on_each_pair's_order": {"agree": 3, "disagree": 0}, "mean_difference": 0.653, "mean_absolute_difference_as_percent_of_the_mean_size": 5.9, "mean_absolute_difference_in_changes_between_members_as_percent_of_their_mean_size": 7.1}, "r²SCAN against HSE06": {"on_each_member's_sign": {"agree": 3, "disagree": 0}, "on_each_pair's_order": {"agree": 3, "disagree": 0}, "mean_difference": -0.807, "mean_absolute_difference_as_percent_of_the_mean_size": 7.3, "mean_absolute_difference_in_changes_between_members_as_percent_of_their_mean_size": 7.1}}}, {"quantity": "the formation energy of charge −2, in eV, with atoms exchanged with their elements and the Fermi level at the valence edge of GaN", "methods_and_checks": ["Plane-wave PAW DFT, with waves that fade out about a cutoff of 510 eV and end at 561, the one k-point (¼, ¼, ¼) and 0.01 eV of Gaussian smearing. The meta-GGA r²SCAN and the screened hybrid HSE06 each relaxed all the atoms, at a fixed lattice. Each cell is a periodic stack of 200 to 350 atoms or so, and a charge's images are corrected for in a model of layered dielectrics. Each charge has the lowest form that a search found near that site with the charge kept at the defect. Where a level lies outside the stack's gap, one of its charges is only metastable, and may lie several eV over a form that gives its carrier to the bands. A layer's band edges are calculated apart, in the same functional on a k-mesh, and lined up by the potential at its inner atoms. They are the bulk material's, and lack a thin layer's confinement, though a monolayer's are those of the lone sheet. A crystal's have r²SCAN's shift from spin–orbit coupling, which nothing else has, and a glass's lie in the tails of its bands. Against 10 measured levels of dangling bonds at Si and SiC under SiO₂, HSE06 was 0.58 eV off on average (28% of the gap). That failed our check, as it did no better between like cases than predicting no change. On Si its +1/0 levels were on average 0.31 eV too low (28%), and its 0/−1 levels 0.13 eV too high (12%). On SiC those of a C adatom over a second-layer C, which may not be the measured centre, were 2.01 eV too high (62%). Against 46 measured levels of main-group defects in bulk crystals, placed in the middle of such stacks' channels, HSE06 gave a value for 43, and was 0.13 eV off on average (7% of the gap). That missed our marks, but beat predicting no change between like cases. Against 24 measured levels of transition metals placed likewise, HSE06 was 0.18 eV off on average (13% of the gap). That passed our check. Against 7 measured valence offsets of heterojunctions, HSE06 was 0.12 eV off on average (23% of their size). That missed our marks, but beat predicting no change between like cases. HSE06's isotropic hyperfine couplings were a median of 22% from 9 measured ones. That missed our marks, but beat predicting no change between like cases."], "members": [{"member": "1.6 Å into the Al₀.₅Ga₀.₅N from interface 1, the Ga face, (0001), of GaN under Al₀.₅Ga₀.₅N (at Al177, which was bonded to four N)", "note": "In HSE06's charge +4, +3 and +2 a neighbouring N has moved into the vacant site and left its own, which makes another defect. So a level between such a charge and another joins two different defects.", "HSE06": 12.74, "HISS": 13.83, "r²SCAN": 11.5}, {"member": "4.1 Å into the Al₀.₅Ga₀.₅N from interface 1, the Ga face, (0001), of GaN under Al₀.₅Ga₀.₅N (at Al213, which was bonded to four N)", "note": "In HSE06's charge +4, +3 and +2 a neighbouring N has moved into the vacant site and left its own, which makes another defect. So a level between such a charge and another joins two different defects. A cell of twice the area moves HSE06's energy of charge +4 by +0.18 eV and +3 by +0.18 eV, so the values aren't converged to better than that.", "HSE06": 12.88, "HISS": 13.96, "r²SCAN": 11.63}, {"member": "6.0 Å into the Al₀.₅Ga₀.₅N from interface 2, the N face, (000-1), of GaN against Al₀.₅Ga₀.₅N (at Al241, which was bonded to four N)", "note": "Its own record counts from the other face of GaN, whose edge differs by +0.25 eV in HSE06. In HSE06's charge +4, +3 and +2 a neighbouring N has moved into the vacant site and left its own, which makes another defect. So a level between such a charge and another joins two different defects. A cell of twice the area moves HSE06's energy of charge +4 by +0.19 eV and +3 by +0.19 eV, so the values aren't converged to better than that.", "HSE06": 13.01, "HISS": 14.08, "r²SCAN": 11.75}], "agreement": {"margin": 0.05, "all methods": {"on_each_member's_sign": {"agree": 3, "disagree": 0}, "on_each_pair's_order": {"agree": 3, "disagree": 0}}, "HISS against HSE06": {"on_each_member's_sign": {"agree": 3, "disagree": 0}, "on_each_pair's_order": {"agree": 3, "disagree": 0}, "mean_difference": 1.08, "mean_absolute_difference_as_percent_of_the_mean_size": 8.4, "mean_absolute_difference_in_changes_between_members_as_percent_of_their_mean_size": 7.4}, "r²SCAN against HSE06": {"on_each_member's_sign": {"agree": 3, "disagree": 0}, "on_each_pair's_order": {"agree": 3, "disagree": 0}, "mean_difference": -1.25, "mean_absolute_difference_as_percent_of_the_mean_size": 9.7, "mean_absolute_difference_in_changes_between_members_as_percent_of_their_mean_size": 7.4}}}, {"quantity": "the formation energy of charge −3, in eV, with atoms exchanged with their elements and the Fermi level at the valence edge of GaN", "methods_and_checks": ["Plane-wave PAW DFT, with waves that fade out about a cutoff of 510 eV and end at 561, the one k-point (¼, ¼, ¼) and 0.01 eV of Gaussian smearing. The meta-GGA r²SCAN and the screened hybrid HSE06 each relaxed all the atoms, at a fixed lattice. Each cell is a periodic stack of 200 to 350 atoms or so, and a charge's images are corrected for in a model of layered dielectrics. Each charge has the lowest form that a search found near that site with the charge kept at the defect. Where a level lies outside the stack's gap, one of its charges is only metastable, and may lie several eV over a form that gives its carrier to the bands. A layer's band edges are calculated apart, in the same functional on a k-mesh, and lined up by the potential at its inner atoms. They are the bulk material's, and lack a thin layer's confinement, though a monolayer's are those of the lone sheet. A crystal's have r²SCAN's shift from spin–orbit coupling, which nothing else has, and a glass's lie in the tails of its bands. Against 10 measured levels of dangling bonds at Si and SiC under SiO₂, HSE06 was 0.58 eV off on average (28% of the gap). That failed our check, as it did no better between like cases than predicting no change. On Si its +1/0 levels were on average 0.31 eV too low (28%), and its 0/−1 levels 0.13 eV too high (12%). On SiC those of a C adatom over a second-layer C, which may not be the measured centre, were 2.01 eV too high (62%). Against 46 measured levels of main-group defects in bulk crystals, placed in the middle of such stacks' channels, HSE06 gave a value for 43, and was 0.13 eV off on average (7% of the gap). That missed our marks, but beat predicting no change between like cases. Against 24 measured levels of transition metals placed likewise, HSE06 was 0.18 eV off on average (13% of the gap). That passed our check. Against 7 measured valence offsets of heterojunctions, HSE06 was 0.12 eV off on average (23% of their size). That missed our marks, but beat predicting no change between like cases. HSE06's isotropic hyperfine couplings were a median of 22% from 9 measured ones. That missed our marks, but beat predicting no change between like cases."], "members": [{"member": "1.6 Å into the Al₀.₅Ga₀.₅N from interface 1, the Ga face, (0001), of GaN under Al₀.₅Ga₀.₅N (at Al177, which was bonded to four N)", "note": "In HSE06's charge +4, +3 and +2 a neighbouring N has moved into the vacant site and left its own, which makes another defect. So a level between such a charge and another joins two different defects.", "HSE06": 14.86, "HISS": 16.45, "r²SCAN": 13.14}, {"member": "4.1 Å into the Al₀.₅Ga₀.₅N from interface 1, the Ga face, (0001), of GaN under Al₀.₅Ga₀.₅N (at Al213, which was bonded to four N)", "note": "In HSE06's charge +4, +3 and +2 a neighbouring N has moved into the vacant site and left its own, which makes another defect. So a level between such a charge and another joins two different defects. A cell of twice the area moves HSE06's energy of charge +4 by +0.18 eV and +3 by +0.18 eV, so the values aren't converged to better than that.", "HSE06": 14.96, "HISS": 16.54, "r²SCAN": 13.24}, {"member": "6.0 Å into the Al₀.₅Ga₀.₅N from interface 2, the N face, (000-1), of GaN against Al₀.₅Ga₀.₅N (at Al241, which was bonded to four N)", "note": "Its own record counts from the other face of GaN, whose edge differs by +0.25 eV in HSE06. In HSE06's charge +4, +3 and +2 a neighbouring N has moved into the vacant site and left its own, which makes another defect. So a level between such a charge and another joins two different defects. A cell of twice the area moves HSE06's energy of charge +4 by +0.19 eV and +3 by +0.19 eV, so the values aren't converged to better than that.", "HSE06": 15.16, "HISS": 16.72, "r²SCAN": 13.43}], "agreement": {"margin": 0.05, "all methods": {"on_each_member's_sign": {"agree": 3, "disagree": 0}, "on_each_pair's_order": {"agree": 3, "disagree": 0}}, "HISS against HSE06": {"on_each_member's_sign": {"agree": 3, "disagree": 0}, "on_each_pair's_order": {"agree": 3, "disagree": 0}, "mean_difference": 1.58, "mean_absolute_difference_as_percent_of_the_mean_size": 10.5, "mean_absolute_difference_in_changes_between_members_as_percent_of_their_mean_size": 10.0}, "r²SCAN against HSE06": {"on_each_member's_sign": {"agree": 3, "disagree": 0}, "on_each_pair's_order": {"agree": 3, "disagree": 0}, "mean_difference": -1.72, "mean_absolute_difference_as_percent_of_the_mean_size": 11.5, "mean_absolute_difference_in_changes_between_members_as_percent_of_their_mean_size": 3.3}}}]}